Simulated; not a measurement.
{"formula": "YSc6Te8", "space_group": "Fm-3m", "property": "relaxed structure and formation energy", "method": {"name": "r²SCAN+rVV10", "program": "dft", "known_error": "On compounds with a large volume per atom in our tests, it missed measured formation enthalpies by 0.06 eV per atom and volumes by 1.7% on average. Its competing phases and elements may have used any of our builds. Put on one zero, their energies agreed within 0.13 meV per atom in nine of ten, but about one magnetic run in fifty ended in another state."}, "notes": ["A learned potential took the relaxation's first steps, and DFT finished it. No distortion of lower symmetry was looked for, except any that an order of spins or orbitals brings, so the crystal may be unstable against one.", "The values with spin–orbit coupling rest on a further run, with no atom moved. All the others leave it out.", "The hull is built from a list of measured and predicted phases of these elements, in the same method. Most of those were relaxed by a learned potential and then loosely by DFT, which in a few left the potential's cell as it was.", "In our tests the cohesive energies of 22 transition metals missed by 0.4 eV per atom on average, and a compound carries its elements' errors in proportion.", "The states at the Fermi level are averaged over about 0.1 eV.", "A label such as Te1 counts that element's sites, in the structure's order.", "The formation energy is relative to hcp Y (ferromagnetic in r²SCAN+rVV10, unlike the real metal; the moments lower that metal by about 40 meV per Y atom), hcp Sc (ferromagnetic in r²SCAN+rVV10, unlike the real metal; the moments lower that metal by about 40 meV per Sc atom) and trigonal Te.", "Our list of phases has no other structure of this formula, so none was compared."], "caution": "Some of these results are doubtful; see the notes after them.", "structure": {"cell": {"a": 11.717}, "sites": [["Y", "4a", 0, 0, 0], ["Sc", "24d", 0, 0.25, 0.25], ["Te", "8c", 0.25, 0.25, 0.25], ["Te", "24e", 0.2609, 0, 0]], "relaxed_in": "r²SCAN+rVV10", "before_relaxation": {"source": "a calculated one from the Alexandria database", "space_group": "Fm-3m", "cell": {"a": 11.773}, "sites": [["Y", "4a", 0, 0, 0], ["Sc", "24d", 0, 0.25, 0.25], ["Te", "8c", 0.25, 0.25, 0.25], ["Te", "24e", 0.2617, 0, 0]]}}, "values": {"formation_energy_eV_per_atom": -1.408, "energy_above_hull_meV_per_atom": 47, "cohesive_energy_eV_per_atom": 4.72, "band_gap_eV": 0.0, "states_at_fermi_level_per_eV_per_atom": 0.54, "unenhanced_sommerfeld_coefficient_mJ_per_K2_per_mol_of_atoms": 1.28, "density_g_per_cm3": 5.7, "volume_Å3_per_atom": 26.81, "magnetic_order": "none", "kind_of_order_is_decided_in_this_method": false, "list_of_orders": [{"order": "parallel spins (0.2 μB on Sc)", "energy_meV_per_magnetic_atom": -6.7}, {"order": "no moments", "energy_meV_per_magnetic_atom": 0}], "formation_energy_with_spin_orbit_eV_per_atom": -1.399, "band_gap_with_spin_orbit_eV": 0.0, "states_at_fermi_level_with_spin_orbit_per_eV_per_atom": 0.54, "dimensions_of_bonding": 3, "is_polar": false, "nearest_neighbours_Å": {"Sc–Te": 2.93, "Y–Te": 3.06}, "neighbours": {"Y": "6 Te at 3.06 Å [YTe₆ octahedron]", "Sc": "6 Te at 2.93 Å [ScTe₆ octahedron, angles 85 to 95°]", "Te1": "6 Sc at 2.93 Å", "Te2": "4 Sc at 2.93 Å and 1 Y at 3.06 Å"}, "lowest_mixture_of_other_formulas": [{"formula": "Sc7Te8", "space_group": "P-1", "share_of_atoms": 0.8, "formation_energy_eV_per_atom": -1.423, "structure_is_from": "our own calculations"}, {"formula": "Y5Te6", "space_group": "C2/m", "share_of_atoms": 0.147, "formation_energy_eV_per_atom": -1.663, "structure_is_from": "Alexandria"}, {"formula": "ScTe", "space_group": "P6_3/mmc", "share_of_atoms": 0.053, "formation_energy_eV_per_atom": -1.363, "structure_is_from": "the Materials Project"}], "energy_above_that_mixture_meV_per_atom": 47}, "notes_on_the_results": {"notes": ["Through its 6 Te, Y shares edges with 12 Sc. Through its 6 Te, Sc shares edges with 2 Y and 8 Sc, and corners with 6 Sc (Sc–Te–Sc 175 to 180°).", "The relaxed crystal is itself among the listed phases, one from Alexandria.", "The magnetic order is undecided, since the lowest states are too close to rank with confidence. One of them has a net moment of 1.6 μB per formula unit, and the values are for another.", "No state is clearly lower than this one, of those found from 11 collinear starts. The list's distances and energies, per Sc, are from rougher runs with fewer k-points, on the structure relaxed from parallel spins. With the two compared states relaxed and with the full k-points, the lowest of them lies 0.4 meV per Sc below this state, which is too little to count."]}, "run_times": {"relaxation_and_ground_state": ["The learned potential PET-MAD, first guess at the structure, which DFT may not use (15 atoms): 14 s on 4 vCPUs (AMD EPYC).", "r²SCAN+rVV10 single point, 4 runs (15 atoms): from 11 s (5×5×5 k-mesh, light settings) to 18 s (3×3×3 k-mesh, spin-polarised) on 4 vCPUs (AMD EPYC), summing to 57 s.", "r²SCAN+rVV10 single point, 13 runs (spin-polarised): from 7 s (15 atoms, 5×5×5 k-mesh, light settings) to 69 s (30 atoms, 54 k-points, light settings) on 16 vCPUs (AMD EPYC), summing to 5.1 min.", "r²SCAN+rVV10 relaxation, 2 runs (15 atoms, 5×5×5 k-mesh, spin-polarised, 5 steps): 12 to 13 s each on 16 vCPUs (AMD EPYC).", "r²SCAN+rVV10 single point with band energies (15 atoms, 5×5×5 k-mesh, bands at 29 k-points): 11 s on 16 vCPUs (AMD EPYC).", "r²SCAN+rVV10 single point with density of states (15 atoms, 4×4×4 k-mesh, 8×8×8 k-mesh for the density of states): 7 s on 16 vCPUs (AMD EPYC).", "r²SCAN+rVV10+SOC single point with density of states (15 atoms, 4×4×4 k-mesh, 8×8×8 k-mesh for the density of states): 23 s on 16 vCPUs (AMD EPYC).", "Together these used 1.7 vCPU-hours."]}}